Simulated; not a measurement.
{"property": "how strain changes a hop's barrier", "host": "zinc-blende AlAs", "formula": "AlAs", "defect": "an interstitial Ru", "symbol": "Ru_i", "method": "Plane-wave PAW DFT, in a supercell of 256 sites with one k-point away from Γ, Gaussian smearing of 0.01 eV and no symmetry, at 0 K and without vibrations, dispersion or spin–orbit coupling. The starts are the lowest form and the highest saddle of the lowest path for long-range travel that a search with elastic bands had found in r²SCAN, without strain and with an older build. r²SCAN relaxed the atoms to 0.005 eV/Å without strain, and to 0.01 at each strain of the series. The saddle, to twice those forces, came from a minimum-mode search that tested its curvature and order once but not its ends, and was mostly followed by relaxations across that mode and our own Newton steps along it. HSE06 and PBEsol each moved the atoms again, without strain. Each method has its own lattice and elastic constants, and its cutoff's middle is 450 eV in r²SCAN, 390 eV in HSE06 and 390 eV in PBEsol. Each relaxed cell was searched for lower electronic states, with an open shell's net spin held. A strained one starts from the unstrained structure and magnetic order, so another form may come lower under strain. Dipoles come from the stress less the perfect supercell's, averaged over the defect's own symmetry.", "known_error": "This kind missed its check against measurements. The main methods missed five measured migration volumes, all small, by 93% of their mean size on average. Only one was in a host with a gap, germanium, where r²SCAN has the right sign but over twice the size. No saddle's anisotropy was checked. A migration volume can depend on the supercell's size, mostly in oxides and Ge. In r²SCAN a larger supercell changed 13 of 77 migration volumes by over 10% and 0.5 Å³, with a median of 19% among those. Ten of them were among the 32 in oxides, and two among the five in Ge.", "definitions": "Strain and stress are positive in tension. The conventional cell's a lies along x and its b in the plane of x and y, and tensors are listed as xx, yy, zz, yz, xz and xy. The elastic dipole is minus the formation energy's slope in the strain, with the atoms' chemical potentials fixed. The relaxation volume is that energy's slope in the pressure, where 1 Å³ is 6.24 meV/GPa. It's the crystal's change of volume at a fixed number of sites. An atom's listed neighbours are only its nearest, and may leave out bonds that are over about a tenth longer. The barrier is the saddle's energy over the lowest form's, which needn't lie beside it, and leaves out the defect's formation. The migration dipole is the saddle's less the mean over the lowest form's orientations, and a positive migration volume means that pressure raises the barrier. Under biaxial strain the crystal is a film on the named plane with a free face, and under uniaxial stress a bar along the named direction with free sides, both by linear elasticity. Slopes are for the printed orientation under each equivalent plane or direction. The series takes at each sign the one that lowers the energy most, as if the defect could turn, and does so for the form and the saddle separately, so it gives the easiest copy of this hop, which needn't be enough for long-range travel. The barrier's slopes hold only while a strain splits the lowest form's orientations by less than kT.", "notes": ["This charge needn't be the stable one at a given Fermi level."], "host_crystal": {"space_group": "F-43m", "a_b_c_Å": {"r²SCAN": [5.679, 5.679, 5.679], "HSE06": [5.683, 5.683, 5.683], "PBEsol": [5.674, 5.674, 5.674]}, "volume_per_atom_Å3": {"r²SCAN": 22.89, "HSE06": 22.94, "PBEsol": 22.84}, "bulk_modulus_GPa": {"r²SCAN": 76, "HSE06": 76, "PBEsol": 72}, "elastic_constants_in_r²SCAN_GPa": {"C11": 116, "C12": 55, "C44": 58}, "band_gap_eV": {"r²SCAN": 1.81, "HSE06": 2.09, "PBEsol": 1.34}, "gap_under_pressure_meV_per_GPa": {"r²SCAN": -19.6, "HSE06": -21.4, "PBEsol": -23.3}}, "lowest_form": {"charge": 0, "net_spin_μB": 2, "structure_in_r²SCAN": {"point_group_within_0.04_Å": "-43m", "in_words": "One Ru lies between the sites, with 4 Al at 2.52 Å and 6 As at 2.86 Å. The largest moments, in μB, are 1.39 on Ru.", "nearest_atoms_Å": ["Ru 0.00 0.00 0.00", "Al 1.46 -1.46 1.46", "Al -1.46 1.46 1.46", "Al -1.46 -1.46 -1.46", "Al 1.46 1.46 -1.46", "As -2.86 0.00 0.00", "As 0.00 -2.86 0.00", "As 2.86 0.00 0.00", "As 0.00 2.86 0.00", "As 0.00 0.00 2.86", "As 0.00 0.00 -2.86"]}, "Bader_charges_and_volumes_in_r²SCAN": "Ru -0.70 e and 20.8 Å³; the perfect host's Al +2.11 e and 7.2 Å³; the perfect host's As -2.11 e and 38.6 Å³", "elastic_dipole_eV": {"r²SCAN": [2.9, 2.9, 2.9, 0.0, 0.0, 0.0], "HSE06": [2.6, 2.6, 2.6, 0.0, 0.0, 0.0], "PBEsol": [1.7, 1.7, 1.7, 0.0, 0.0, 0.0]}, "relaxation_volume_Å3": {"r²SCAN": 6.2, "HSE06": 5.5, "PBEsol": 3.9}}, "saddle": {"charge": 0, "net_spin_μB": 2, "structure_in_r²SCAN": {"point_group_within_0.04_Å": "1", "in_words": "One Ru lies between the sites, with 3 Al at 2.37 to 2.57 Å, 1 As at 2.40 Å and 2 As at 2.59 to 2.69 Å. The largest moments, in μB, are 1.29 on Ru and 0.22 on As.", "nearest_atoms_Å": ["Ru 0.00 0.00 0.00", "Al -1.10 0.76 1.96", "As 0.56 2.32 0.33", "Al 2.10 0.72 -1.13", "Al -0.95 -2.14 -1.07", "As -2.46 -0.70 0.38", "As 0.55 -0.69 -2.54"]}, "Bader_charges_and_volumes_in_r²SCAN": "Ru -0.83 e and 22.8 Å³", "elastic_dipole_eV": {"r²SCAN": [7.9, 7.2, 5.6, 0.6, -1.2, 0.1], "HSE06": [7.6, 6.9, 5.4, 0.6, -1.3, 0.2], "PBEsol": [6.8, 6.3, 3.1, 1.1, -0.6, -0.1]}, "relaxation_volume_Å3": {"r²SCAN": 14.7, "HSE06": 14.0, "PBEsol": 12.1}}, "hop": {"largest_moves_between_its_ends": "Ru by (-1.1, 1.8, -1.1) Å", "barrier_eV": {"r²SCAN": 1.47, "HSE06": 1.44, "PBEsol": 1.35}, "migration_dipole_eV": {"r²SCAN": [5.0, 4.3, 2.7, 0.6, -1.2, 0.1], "HSE06": [4.9, 4.3, 2.7, 0.6, -1.3, 0.2], "PBEsol": [5.1, 4.6, 1.4, 1.1, -0.6, -0.1]}, "migration_volume_Å3": {"r²SCAN": 8.5, "HSE06": 8.5, "PBEsol": 8.2}, "slopes_of_the_barrier": {"meV_per_%_of_biaxial_strain": {"(0 0 1)": {"r²SCAN": -67, "HSE06": -66, "PBEsol": -83}, "(0 1 0)": {"r²SCAN": -37, "HSE06": -36, "PBEsol": -18}, "(1 0 0)": {"r²SCAN": -22, "HSE06": -23, "PBEsol": -9}}, "meV_per_%_of_strain_under_uniaxial_stress": {"[1 1 0]": {"r²SCAN": -33, "HSE06": -34, "PBEsol": -39}, "[1 -1 0]": {"r²SCAN": -32, "HSE06": -31, "PBEsol": -42}, "[1 0 -1]": {"r²SCAN": -30, "HSE06": -31, "PBEsol": -15}, "[0 1 1]": {"r²SCAN": -17, "HSE06": -17, "PBEsol": -16}, "[0 1 -1]": {"r²SCAN": -5, "HSE06": -5, "PBEsol": 7}, "[1 0 1]": {"r²SCAN": -6, "HSE06": -5, "PBEsol": -3}}}, "classical_rates_with_an_assumed_prefactor_of_1e13_per_s": {"at_400_°C": {"log10_of_hops_per_s": {"r²SCAN": 2.0, "HSE06": 2.2, "PBEsol": 2.9}, "factor_at_1_GPa_of_pressure": {"r²SCAN": 0.4, "HSE06": 0.4, "PBEsol": 0.41}, "range_of_the_methods_in_decades": 0.9}}}, "agreement_of_the_methods": "Each of the defect's volumes and slopes has 3 methods. Of the 10 that aren't close to zero, they agree on every sign, and their range is a median 23% of the largest size.", "series_in_r²SCAN": {"hydrostatic_pressure": {"volume_change_%": [-1.5, 0.0, 1.5], "pressure_GPa": [1.17, 0.0, -1.1], "lowest_form": {"change_in_formation_energy_meV": [46, 0, -42], "mean_distance_from_Ru_to_its_4_nearest_Al_Å": [2.517, 2.522, 2.528]}, "saddle": {"change_in_formation_energy_meV": [106, 0, -101], "mean_distance_from_Ru_to_its_3_nearest_Al_Å": [2.469, 2.478, 2.487]}, "barrier_eV": [1.533, 1.473, 1.413]}, "biaxial_strain_on_(0 0 1)_unless_another_is_named": {"strain_%": [-2.0, -1.0, 0.0, 1.0, 2.0], "stress_GPa": [-2.55, -1.23, 0.0, 1.15, 2.24], "volume_change_per_unit_strain": 1.05, "lowest_form": {"change_in_formation_energy_meV": [59, 30, 0, -32, -66], "mean_distance_from_Ru_to_its_4_nearest_Al_Å": [2.513, 2.517, 2.522, 2.527, 2.532]}, "saddle": {"plane": ["(1 0 0)", "(1 0 0)", null, "(0 0 1)", "(0 0 1)"], "change_in_formation_energy_meV": [94, 50, 0, -100, -205], "mean_distance_from_Ru_to_its_3_nearest_Al_Å": [2.466, 2.471, 2.478, 2.485, 2.492]}, "barrier_eV": [1.508, 1.493, 1.473, 1.404, 1.334]}, "uniaxial_stress_along_[1 1 0]_unless_another_is_named": {"strain_%": [-1.0, 0.0, 1.0], "stress_GPa": [-1.2, 0.0, 1.15], "volume_change_per_unit_strain": 0.52, "lowest_form": {"change_in_formation_energy_meV": [14, 0, -16], "mean_distance_from_Ru_to_its_4_nearest_Al_Å": [2.52, 2.522, 2.525]}, "saddle": {"direction": ["[0 1 -1]", null, "[1 1 0]"], "change_in_formation_energy_meV": [16, 0, -49], "mean_distance_from_Ru_to_its_3_nearest_Al_Å": [2.477, 2.478, 2.486]}, "barrier_eV": [1.474, 1.473, 1.44]}}, "run_times": ["r²SCAN relaxation and search for lower states of the perfect supercell, in the DFT code (256 atoms): 180 s on 32 vCPUs (AMD EPYC).", "r²SCAN relaxation and search for lower states, in the DFT code (257 atoms): 507 s on 32 vCPUs (AMD EPYC 9755).", "r²SCAN relaxations and searches for lower states under strain of the perfect supercell, in the DFT code, 5 runs (256 atoms): 497 to 1,058 s each on 32 vCPUs (AMD EPYC, Intel Xeon).", "r²SCAN relaxations and searches for lower states under strain, in the DFT code (257 atoms): 3,427 s on 32 vCPUs (AMD EPYC 9755).", "r²SCAN saddle search and search for lower states, in the DFT code (257 atoms): 3,271 s on 32 vCPUs (AMD EPYC).", "r²SCAN saddle searches and searches for lower states under strain, in the DFT code (257 atoms): 9,257 s on 32 vCPUs (Intel Xeon 6975P-C).", "HSE06 relaxation and search for lower states of the perfect supercell, in the DFT code (256 atoms): 62 s on one H200.", "HSE06 relaxation and search for lower states, in the DFT code (257 atoms): 69 s on one H100.", "HSE06 saddle search and search for lower states, in the DFT code (257 atoms): 978 s on one H100.", "PBEsol relaxation and search for lower states of the perfect supercell, in the DFT code (256 atoms): 256 s on 16 vCPUs (AMD EPYC).", "PBEsol relaxation and search for lower states, in the DFT code (257 atoms): 695 s on 16 vCPUs (AMD EPYC 9755).", "PBEsol saddle search and search for lower states, in the DFT code (257 atoms): 4,680 s on 16 vCPUs (Intel Xeon 6975P-C)."]}